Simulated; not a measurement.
{"formula": "Ca5Pd6In", "space_group": "Immm", "property": "orbital make-up of the electronic states", "method": {"name": "r²SCAN, with Löwdin's projections of the states", "program": "our DFT code", "known_error": "In our tests on 61 crystals, our DFT code and VASP agreed within 0.05 eV on a centre and 1 point on a share nine times in ten, but another choice of orbitals often changes a share by 10 to 60% of itself, and typically moves a centre by 0.1 eV, or by 0.3 for an early metal's d and 0.7 for a metal's p."}, "notes": ["Our DFT code projects the states on free atoms' orbitals, made orthogonal by Löwdin's method, and our own script averages over energy, so counts and shares are approximate.", "A shell's centre is the mean energy of the middle 80% of its filled states, over all its element's atoms, and its marks are the means around their 10% and 90% points. Its count includes its share of the bonds, so a formally empty shell has one too.", "Energies are from the Fermi level, and states are counted down to −12 eV, or −17 for In 5s and In 5p. A shell may have gaps between its marks, so its centre is a mean and needn't be a level. Weight in a distant band can pull a mark far out, and the centre too.", "Densities of states are of both spins, and are converged to about 5%, except beside narrow peaks and in dips. Those at the Fermi level are averaged over about 0.1 eV, so beside a steep edge they take in its tail.", "The rest of the states lies in shells that aren't named, such as most elements' outer s, or in no orbital, as between the atoms. Most metals' empty p shells aren't projected on, so their neighbours' counts and shares take in part of that weight.", "The empty d shell of Ca is projected on for the shares, and not for the counts.", "The d shell of Ca is wide enough to take in part of the neighbours' states, so its weight at the Fermi level can be too high.", "These states are calculated without spin–orbit coupling, which would split In 5p."], "structure": {"cell": {"a": 4.903, "b": 6.89, "c": 14.71}, "sites": [["Ca", "2a", 0, 0, 0], ["Ca", "4i", 0, 0, 0.3335], ["Ca", "4j", 0.5, 0, 0.1668], ["Pd", "4h", 0, 0.2297, 0.5], ["Pd", "8l", 0, 0.2634, 0.1576], ["In", "2d", 0.5, 0, 0.5]], "relaxed_in": "r²SCAN", "starting_structure": "a calculated one from the Alexandria database"}, "values": {"filled_shells": {"Pd 4d": {"electrons_per_atom": 9.6, "centre_eV": -2.83, "lower_mark_eV": -3.6, "upper_mark_eV": -2.0}, "In 5s": {"electrons_per_atom": 1.3, "centre_eV": -5.98, "lower_mark_eV": -7.1, "upper_mark_eV": -1.3}, "In 5p": {"electrons_per_atom": 2.4, "centre_eV": -2.84, "lower_mark_eV": -4.3, "upper_mark_eV": -0.4}}, "states_at_the_fermi_level_per_eV_per_atom": 0.36, "mean_states_per_eV_per_atom_in_ranges_from_the_fermi_level": {"−1.5 to 0 eV": 0.35, "−0.3 to 0 eV": 0.37, "0 to 0.3 eV": 0.35, "0 to 1.5 eV": 0.45}, "shares_at_the_fermi_level_percent": {"Ca 3d": 32, "Pd 4d": 20, "In 5p": 10, "In 5s": 3, "the rest": 35}, "states_at_the_fermi_level_per_eV_per_atom_of_its_element": {"Ca 3d": 0.27, "Pd 4d": 0.15, "In 5s": 0.12, "In 5p": 0.44}}, "ground_state": {"method": "r²SCAN", "program": "our DFT code", "energy_above_hull_meV_per_atom": 64, "magnetic_order": "none"}, "notes_on_the_results": {"notes": ["Within 1.5 eV of the Fermi level the density of states, per eV and atom and averaged over about 0.1 eV, is highest (0.55) at the upper end of that range. Within 1.5 eV of the Fermi level it is lowest (0.26) at −1.35 eV."]}, "run_times": {"this_property": ["Our DFT code, r²SCAN single point with density of states, 2 runs (12 atoms, 8×8×8 k-mesh, 14×14×14 k-mesh for the density of states): 51 to 68 s each on 16 vCPUs (AMD EPYC).", "Of these, the runs added for the analysis of the shells (methods run: r²SCAN) used 14 vCPU-minutes.", "Of these, the runs added for the analysis of the Fermi level (methods run: r²SCAN) used 18 vCPU-minutes.", "A calculation may also rest on runs that weren't added for it."]}}